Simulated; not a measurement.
{"formula": "Nb3SI3Br3Cl", "space_group": "P3m1", "property": "orbital make-up of the electronic states", "method": {"name": "r²SCAN+rVV10, with Löwdin's projections of the states", "program": "our DFT code", "known_error": "In our tests on 61 crystals, our DFT code and VASP agreed within 0.05 eV on a centre and 1 point on a share nine times in ten, but another choice of orbitals often changes a share by 10 to 60% of itself, and typically moves a centre by 0.1 eV, or by 0.3 for an early metal's d and 0.7 for a metal's p."}, "notes": ["Our DFT code projects the states on free atoms' orbitals, made orthogonal by Löwdin's method, and our own script averages over energy, so counts and shares are approximate.", "A shell's centre is the mean energy of the middle 80% of its filled states, over all its element's atoms, and its marks are the means around their 10% and 90% points. Its count includes its share of the bonds, so a formally empty shell has one too.", "Energies are from the valence-band top, and states are counted down to −17 eV. A shell may have gaps between its marks, so its centre is a mean and needn't be a level. Weight in a distant band can pull a mark far out, and the centre too.", "The shares of the highest filled and the lowest empty state are means over any states that are degenerate with them. Those within 0.3 eV can differ, since a flatter band nearby can outweigh that state.", "The rest of the states lies in shells that aren't named, such as most elements' outer s, or in no orbital, as between the atoms. Most metals' empty p shells aren't projected on, so their neighbours' counts and shares take in part of that weight.", "These states are calculated without spin–orbit coupling, which would split Br 4p and I 5p."], "caution": "The crystal's structure or ground state is in some doubt; see the notes after the results.", "structure": {"cell": {"a": 7.301, "c": 6.553}, "sites": [["Nb", "3d", 0.1325, 0.8675, 0], ["S", "1a", 0, 0, 0.2601], ["I", "3d", 0.5026, 0.4974, 0.2486], ["Br", "3d", 0.8321, 0.1679, 0.7434], ["Cl", "1b", "1/3", "2/3", 0.8202]], "relaxed_in": "r²SCAN+rVV10", "starting_structure": "a calculated one from the Open Quantum Materials Database"}, "values": {"filled_shells": {"Nb 4d": {"electrons_per_atom": 4.0, "centre_eV": -2.35, "lower_mark_eV": null, "upper_mark_eV": -0.1}, "S 3p": {"electrons_per_atom": 4.3, "centre_eV": -3.26, "lower_mark_eV": -4.8, "upper_mark_eV": -1.4}, "I 5p": {"electrons_per_atom": 5.2, "centre_eV": -2.47, "lower_mark_eV": -4.6, "upper_mark_eV": -0.6}, "Br 4p": {"electrons_per_atom": 5.2, "centre_eV": -3.91, "lower_mark_eV": -5.2, "upper_mark_eV": -2.2}, "Cl 3p": {"electrons_per_atom": 5.5, "centre_eV": -3.75, "lower_mark_eV": -5.1, "upper_mark_eV": -2.0}}, "shares_within_0.3_eV_of_the_valence_band_top_percent": {"Nb 4d": 74, "I 5p": 16, "S 3p": 3, "Br 4p": 2, "Cl 3p": 1, "the rest": 3}, "shares_within_0.3_eV_of_the_conduction_band_bottom_percent": {"Nb 4d": 70, "Br 4p": 18, "I 5p": 7, "S 3p": 1, "the rest": 4}, "shares_of_the_highest_filled_state_percent": {"Nb 4d": 70, "I 5p": 22, "S 3p": 3, "Br 4p": 2, "the rest": 3}, "shares_of_the_lowest_empty_state_percent": {"Nb 4d": 71, "Br 4p": 15, "I 5p": 7, "S 3p": 2, "the rest": 5}}, "ground_state": {"method": "r²SCAN+rVV10", "program": "our DFT code", "energy_above_hull_meV_per_atom": 32, "magnetic_order": "none"}, "notes_on_the_results": {"notes": ["Part of Nb 4d lies far down, among the s bands, which pull its lower mark down to −7.3 eV, so that isn't given as a value.", "The remaining notes are on the crystal's structure and ground state.", "At its size, the gap in r²SCAN+rVV10 is typically 20 to 40% too narrow, by our tests, and can be under half the real one."]}, "run_times": {"this_property": ["Our DFT code, r²SCAN+rVV10 single point with density of states (11 atoms, 5×5×5 k-mesh, 9×9×9 k-mesh for the density of states): 30 s on 16 vCPUs (Intel Xeon)."]}}